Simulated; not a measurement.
{"formula": "ZnGa4Al7", "space_group": "P-3m1", "property": "relaxed structure and formation energy", "method": {"name": "r²SCAN", "program": "dft", "known_error": "On alloys and other crystals with few anions or none in our tests, it missed measured formation enthalpies by 0.05 eV per atom and volumes by 1.5% on average. Its competing phases and elements may have used any of our builds. Put on one zero, their energies agreed within 0.13 meV per atom in nine of ten, but about one magnetic run in fifty ended in another state."}, "notes": ["A learned potential took the relaxation's first steps, and DFT finished it. No distortion of lower symmetry was looked for, except any that an order of spins or orbitals brings, so the crystal may be unstable against one.", "The hull is built from a list of measured and predicted phases of these elements, in the same method. Most of those were relaxed by a learned potential and then loosely by DFT, which in a few left the potential's cell as it was.", "The states at the Fermi level are averaged over about 0.1 eV.", "A label such as Ga1 counts that element's sites, in the structure's order.", "The formation energy is relative to hcp Zn, α-Ga and fcc Al.", "Our list of phases has no other structure of this formula, so none was compared."], "values": {"formation_energy_eV_per_atom": 0.069, "energy_above_hull_meV_per_atom": 69, "cohesive_energy_eV_per_atom": 3.1, "band_gap_eV": 0.0, "states_at_fermi_level_per_eV_per_atom": 0.34, "unenhanced_sommerfeld_coefficient_mJ_per_K2_per_mol_of_atoms": 0.81, "density_g_per_cm3": 4.56, "volume_Å3_per_atom": 16.18, "magnetic_order": "none", "dimensions_of_bonding": 3, "is_polar": false, "nearest_neighbours_Å": {"Zn–Al": 2.75, "Al–Al": 2.81, "Ga–Al": 2.83}, "neighbours": {"Zn": "6 Al at 2.75 Å and 6 Zn at 2.86 Å [cuboctahedron]", "Ga1 and Ga2": "6 Al at 2.83 to 2.85 Å and 6 Ga at 2.86 Å [cuboctahedron]", "Al1": "6 Ga at 2.85 Å and 6 Al at 2.86 Å [cuboctahedron]", "Al2 and Al3": "9 Al at 2.81 to 2.86 Å and 3 Ga at 2.85 Å [cuboctahedron]", "Al4": "3 Zn at 2.75 Å, 3 Ga at 2.83 Å and 6 Al at 2.86 Å [cuboctahedron]"}, "lowest_mixture_of_other_formulas": [{"formula": "Al", "share_of_atoms": 0.583}, {"formula": "Ga", "share_of_atoms": 0.333}, {"formula": "Zn", "share_of_atoms": 0.083}], "energy_above_that_mixture_meV_per_atom": 69}, "structure": {"cell": {"a": 2.856, "c": 27.479}, "sites": [["Zn", "1a", 0, 0, 0], ["Ga", "2d", "1/3", "2/3", 0.1637], ["Ga", "2d", "1/3", "2/3", 0.4154], ["Al", "1b", 0, 0, 0.5], ["Al", "2c", 0, 0, 0.2481], ["Al", "2d", "1/3", "2/3", 0.6691], ["Al", "2d", "1/3", "2/3", 0.9201]], "relaxed_in": "r²SCAN", "before_relaxation": {"source": "a calculated one from the Alexandria database", "space_group": "P-3m1", "cell": {"a": 3.001, "c": 26.202}, "sites": [["Zn", "1a", 0, 0, 0], ["Ga", "2d", "1/3", "2/3", 0.1635], ["Ga", "2d", "1/3", "2/3", 0.4149], ["Al", "1b", 0, 0, 0.5], ["Al", "2c", 0, 0, 0.2469], ["Al", "2d", "1/3", "2/3", 0.67], ["Al", "2d", "1/3", "2/3", 0.9197]]}}, "notes_on_the_results": {"notes": ["No moments survive from a start with parallel spins."]}, "run_times": {"relaxation_and_ground_state": ["The learned potential PET-MAD, first guess at the structure, which DFT may not use (12 atoms): 11 s on 4 vCPUs (AMD EPYC).", "r²SCAN single point, 4 runs (12 atoms): from 9 s (64 k-points, spin-polarised) to 13 s (576 k-points) on 4 vCPUs (AMD EPYC), summing to 42 s.", "r²SCAN relaxation, 2 runs (12 atoms): 12 s (225 k-points, 8 steps) and 13 s (576 k-points, 6 steps) on 16 vCPUs (AMD EPYC).", "r²SCAN single point with band energies (12 atoms, 392 k-points, bands at 122 k-points): 9 s on 16 vCPUs (AMD EPYC).", "Together these used 13 vCPU-minutes."]}}